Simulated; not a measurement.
{"formula": "Sr3Co4Ga4", "space_group": "I-43m", "property": "relaxed structure and formation energy", "method": {"name": "r²SCAN", "program": "dft", "known_error": "On magnetic metals in our tests, it missed measured formation enthalpies by 0.08 eV per atom and volumes by 2% on average. Its competing phases and elements may have used any of our builds. Put on one zero, their energies agreed within 0.13 meV per atom in nine of ten, but about one magnetic run in fifty ended in another state."}, "notes": ["A learned potential took the relaxation's first steps, and DFT finished it. No distortion of lower symmetry was looked for, except any that an order of spins or orbitals brings, so the crystal may be unstable against one.", "The hull is built from a list of measured and predicted phases of these elements, in the same method. Most of those were relaxed by a learned potential and then loosely by DFT, which in a few left the potential's cell as it was.", "In our tests the cohesive energies of 22 transition metals missed by 0.4 eV per atom on average, and a compound carries its elements' errors in proportion.", "The states at the Fermi level are averaged over about 0.1 eV.", "Our list of phases has no other structure of this formula, so none was compared.", "r²SCAN puts the magnetic metals Cr, Fe and Co too low in energy beside many of their compounds, so one that has been made can seem unstable, most of all where that element is among its competing phases. In our tests, the formation energies of CoSb, Co₂P, Zr₂Co, HfCo₂, FeGe, FeSi and Cr₃Si lay about 0.1 to 0.2 eV per atom above measured ones, but those of Pt's alloys with Cr or Fe (CrPt₃, FePt, FePt₃ and Fe₃Pt) lay about as far below.", "r²SCAN can give a metal moments that are too large, or that the real one lacks, and can choose the wrong order."], "caution": "Some of these results are doubtful; see the notes after them.", "structure": {"cell": {"a": 7.592}, "sites": [["Sr", "6b", 0, 0.5, 0.5], ["Co", "8c", 0.1149, 0.1149, 0.1149], ["Ga", "8c", 0.3007, 0.3007, 0.3007]], "relaxed_in": "r²SCAN", "before_relaxation": {"source": "a calculated one from the Alexandria database", "space_group": "I-43m", "cell": {"a": 7.559}, "sites": [["Sr", "6b", 0, 0.5, 0.5], ["Co", "8c", 0.1148, 0.1148, 0.1148], ["Ga", "8c", 0.3013, 0.3013, 0.3013]]}}, "values": {"formation_energy_eV_per_atom": -0.21, "energy_above_hull_meV_per_atom": 137, "cohesive_energy_eV_per_atom": 3.45, "band_gap_eV": 0.0, "states_at_fermi_level_per_eV_per_atom": 0.35, "unenhanced_sommerfeld_coefficient_mJ_per_K2_per_mol_of_atoms": 0.82, "density_g_per_cm3": 5.9, "volume_Å3_per_atom": 19.89, "magnetic_order": "antiferromagnetic", "kind_of_order_is_decided_in_this_method": true, "net_moment_μB_per_formula_unit": 0.0, "dimensions_of_bonding": 3, "is_polar": false, "nearest_neighbours_Å": {"Co–Ga": 2.44, "Sr–Ga": 3.13}, "neighbours": {"Sr": "8 Ga (4 at 3.13 and 4 at 3.57 Å), 4 Co at 3.17 Å and 4 Sr at 3.80 Å", "Co": "4 Ga (1 at 2.44 and 3 at 2.55 Å), 3 Co at 2.47 Å and 3 Sr at 3.17 Å", "Ga": "4 Co (1 at 2.44 and 3 at 2.55 Å) and 6 Sr (3 at 3.13 and 3 at 3.57 Å)"}, "shortest_distances_of_other_pairs_Å": {"Ga–Ga": 3.95}, "lowest_mixture_of_other_formulas": [{"formula": "Co", "share_of_atoms": 0.364}, {"formula": "SrGa2", "space_group": "P6/mmm", "share_of_atoms": 0.333, "formation_energy_eV_per_atom": -0.602, "structure_is_from": "the Materials Project"}, {"formula": "Sr8Ga7", "space_group": "P2_13", "share_of_atoms": 0.303, "formation_energy_eV_per_atom": -0.481, "structure_is_from": "the Materials Project"}], "energy_above_that_mixture_meV_per_atom": 137}, "notes_on_the_results": {"notes": ["The formation energy is relative to fcc Sr (ferromagnetic in r²SCAN, unlike the real metal; the moments lower that metal by about 8 meV per Sr atom), ferromagnetic fcc Co (lower in r²SCAN than its usual form) and α-Ga.", "The relaxed crystal is itself among the listed phases, one built by analogy with a form of Sr₃Ir₄Ga₄.", "In its magnetic order, a distortion strains the crystal by up to 1.7% and shifts atoms by up to 0.08 Å, which is averaged out in the structure that is given."]}, "run_times": {"relaxation_and_ground_state": ["The learned potential PET-OMat, first guess at the structure, which DFT may not use (11 atoms): 10 s on 4 vCPUs (Intel Xeon).", "r²SCAN single point, 7 runs: from 10 s (11 atoms, 6×6×6 k-mesh, light settings) to 59 s (11 atoms, 8×8×8 k-mesh, spin-polarised) on 4 vCPUs (Intel Xeon), summing to 3.4 min.", "r²SCAN single point, 6 runs (spin-polarised): from 11 s (22 atoms, 108 k-points, light settings) to 44 s (11 atoms, 8×8×8 k-mesh) on 16 vCPUs, summing to 2.5 min.", "r²SCAN relaxation, 4 runs (spin-polarised): from 10 s (11 atoms, 6×6×6 k-mesh, 3 steps) to 28 s (22 atoms, 5×5×5 k-mesh, 4 steps) on 16 vCPUs, summing to 84 s.", "r²SCAN single point with band energies (11 atoms, 8×8×8 k-mesh, bands at 171 k-points, spin-polarised): 88 s on 16 vCPUs (Intel Xeon).", "Together these used 1.7 vCPU-hours."]}}